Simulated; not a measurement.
{"property": "binding of a point defect to a dislocation", "host": "InP", "host_structure": "zinc-blende", "dislocation": "Lomer edge dislocation", "burgers_vector": "1/2⟨110⟩, 4.18 Å long", "line": "⟨110⟩", "glide_plane": "{001}", "core": "P core", "form": "5/7 ring (rings as seen along the line)", "defect": "Bi in place of P", "series": ["Substitutes for P, and its vacancy, at the Lomer edge dislocation (P core) in InP, by defect", "Bi in place of P at the dislocations of InP, by dislocation"], "definition": "The defect's energy in the perfect crystal less that at its best place found at the core, each over the same cell without it, so that a positive value means attraction. The defect is defined by the atoms added and removed, and may take any shape. The main value has the Fermi level at the middle of each method's own gap, and on each side the charge that HSE06 makes stable there, among those found. The cores' own bands keep their filling.", "cell": "A periodic cell of 560 atoms, 16.7 Å long along the line, has two straight dislocations of opposite sign. Each lies 21 Å from the nearest other, and the cell was strained to cancel its mean stress, except along the line. The two cores are chemically unlike, and can carry opposite charges, which shifts each one's electrostatic potential. One dislocation takes the defect.", "method": "Plane-wave PAW DFT in our DFT code, at 0 K, with no vibrations or spin–orbit coupling. Every run has a cutoff of 330 eV (the middle of its fade, and below the program's default for many elements) and Gaussian smearing of 0.01 eV. r²SCAN relaxed the structures, at its own lattice. The values in HSE06 and a dielectric-dependent r²SCAN hybrid (10.3% exact exchange, which is 1/ε∞ in r²SCAN) are single points on those. Each supercell's energy follows our DFT code's search for lower electronic states, magnetic ones included. The reference is a perfect supercell of 576 atoms with the same length along the line. Forces are under 0.02 eV/Å, at the k-point (¼, ¼, ¼). Charged cells have Kumagai and Oba's correction, with r²SCAN's static permittivity (a mean of 12.7), and the two cells are aligned by the potential at the atoms farthest from the cores. A charge counts only where our own test finds its carriers bound to the defect, and not spread through the cell or along a core. A carrier that only a hybrid's own relaxation would trap is missed.", "search": "At the core the learned potential PET-MAD made 55 relaxations, from unlike sites and from random leaps. At each charge of the main search another learned potential relaxed 34 starts. DFT relaxed 16 structures: the lowest of those and some sites picked for their strain or bonding, and at other charges its own lowest and some with a bond opened. The perfect crystal was searched likewise, with 3 in DFT.", "known_errors": "This kind of calculation missed its small check against measurements. In Si, r²SCAN binds neutral O 44% and neutral B 90% more strongly than measured, and neutral Au 53% more weakly, though measurements average over sites. A weaker check of sites, mostly against images of nitride alloys, passed with 9 of 10: in eight cases in GaN, AlN and diamond (four from one experiment) r²SCAN puts the solute on the observed side of the core, as its size alone would, and in GaN it picks the dislocation that gathers more Al, but not the one that gathers more Mg. Binding energies in other hosts, and the charge levels, are unchecked. In 15 repeats, a cell with 1.8 times the atoms changed r²SCAN's binding by 0.025 eV (3%) on average, and by up to 0.08 eV (20%) for a charged dopant in GaAs. In 5, a longer line changed it by 0.016 eV (1%) on average. In 29 random cases, two searches from different seeds, one twice as wide and neither with exchanges of atoms, gave main values within 0.05 eV in 25. For a vacancy and an interstitial in SiC they differed by 0.6 and 0.7 eV (19 and 66%). In 6 cases the energy at some charge differed by over 0.1 eV, so the other charges and the levels are less sure. On 67 bindings in 14 semiconductors, r²SCAN in VASP differed by 0.024 eV (2%) on average, and at most by 0.18 eV (43%), for Cu in InP. That leaves out five in which VASP ended in another spin state, and those in which it gave no value. In 58 tests of r²SCAN, PBEsol and RPBE on small cells, these settings gave forces within 0.5% of those at 600 eV with the default cores.", "doubts": ["Some of these results are doubtful; see the notes after them."], "charge": {"at_the_core": 0, "in_the_perfect_crystal": 0}, "binding_energy_eV": {"r²SCAN": 0.6, "HSE06": 0.61, "dielectric-dependent r²SCAN hybrid": 0.62}, "agreement": "All find attraction. They span 0.02 eV, or 3% of their mean size.", "by_charge": {"+2": {"r²SCAN at the core": "changes the other dislocation's bonds, probably by passing carriers to it", "r²SCAN in the perfect crystal": "leaves holes in a band"}, "0": {"r²SCAN at the core": "4 In at 2.84–2.94 Å, 0.0 μB", "r²SCAN in the perfect crystal": "4 In at 2.80 Å, 0.0 μB", "binding_eV": {"r²SCAN": 0.6, "HSE06": 0.61}}, "−2": {"r²SCAN at the core": "leaves electrons in a band", "r²SCAN in the perfect crystal": "leaves electrons in a band"}}, "charge_levels": {"about": "Transitions between the charges that count, in eV above the perfect crystal's valence edge, so with no shallow, hydrogen-like ones. HSE06 has only the charges that r²SCAN makes stable, or nearly so, in or near its gap, at the core or in the crystal. The core's are given only within the window in which the clean core stays neutral, as judged by the clean array's bands and by opening a bond to trap two carriers.", "r²SCAN": {"crystal's_gap": 1.03, "in_the_perfect_crystal": "none found", "window": [0.37, 0.61], "at_the_core": "none found", "binding_eV_with_the_Fermi_level_at_the_window's_ends": [0.6, 0.6]}, "HSE06": {"crystal's_gap": 1.36, "in_the_perfect_crystal": "none found", "window": [0.44, 0.91], "at_the_core": "none found", "binding_eV_with_the_Fermi_level_at_the_window's_ends": [0.61, 0.61]}}, "by_place": {"about": "r²SCAN's binding at each unlike place that it relaxed, with the charge 0 there and in the perfect crystal. ", "columns": ["x from the core's middle (Å)", "y", "the clean site's volume (% over the crystal's)", "nearest atoms", "binding (eV)"], "rows": [[2.2, -3.2, 9.9, "4 In at 2.84–2.94 Å", 0.6], [4.8, -0.2, 3.1, "4 In at 2.82–2.94 Å", 0.46], [-9.1, -0.3, 1.4, "4 In at 2.79–2.91 Å", 0.25], [1.2, 0.2, -3.0, "1 P + 3 In at 2.61–2.84 Å", 0.19], [10.4, -9.3, -0.3, "4 In at 2.79–2.81 Å", -0.02, "between the dislocations"], [0.0, 3.6, -10.0, "4 In at 2.73–2.74 Å", -0.96]]}, "structures_in_r²SCAN": {"about": "Of the main states. Atoms are given in Å from the guest, with z along the line, and at the core y normal to {001}. The crystal's nearest neighbours are 2.56 Å apart. A Löwdin charge depends on its basis, and suits only a comparison of the two places.", "clean_core": {"period_ang": 4.18, "in_8.35_ang_of_line": {"rings_of_3_4_5_or_7_atoms": {"5": 4, "7": 4}, "atoms_without_their_four_usual_neighbours": {"P bonded to 3 In and 1 P": 4}}, "shortest_and_longest_bonds_ang": {"In–P": [2.47, 2.72], "P–P": [2.23, 2.23]}, "least_and_greatest_bond_angle_deg": [92, 129]}, "at_the_core": {"ang_from_the_core's_middle": 3.9, "side": "away from the extra half-plane (stretched)", "clean_site's_Voronoi_volume_percent_over_the_crystal's": 9.9, "clean_site's_neighbours": {"In": 4}, "electron's_potential_energy_at_the_clean_site_over_the_far_atoms'_eV": -0.5, "nearest_atoms": "4 In at 2.84–2.94 Å", "ang_off_its_site": 0.09, "host_atoms_that_moved_over_0.3_bonds": 0, "Lowdin_charge_e": -0.03, "moment_added_to_the_cell_muB": 0.0, "atoms": ["Bi 0.00 0.00 0.00", "In 0.55 1.63 -2.26", "In 0.55 1.63 2.26", "In 2.35 -1.63 -0.01", "In -2.53 -1.51 0.00", "P 0.09 0.03 4.23", "P 0.10 0.03 -4.23", "P 2.07 -3.08 2.11", "P 2.06 -3.08 -2.12", "P -2.29 -2.97 2.12", "P -2.29 -2.97 -2.12", "P -1.13 3.58 2.11", "P -1.13 3.59 -2.12", "P 4.46 -0.06 -0.01"]}, "in_the_perfect_crystal": {"nearest_atoms": "4 In at 2.80 Å", "ang_off_its_site": 0.01, "host_atoms_that_moved_over_0.3_bonds": 0, "Lowdin_charge_e": -0.04, "moment_added_to_the_cell_muB": 0.0, "relaxation_volume_from_the_cell's_pressure_ang3": 20.3, "atoms": ["Bi 0.00 0.00 0.00", "In -1.33 0.94 2.28", "In -1.33 0.94 -2.28", "In 2.64 0.94 0.00", "In -0.01 -2.80 0.00", "P 0.00 0.00 4.24", "P 0.00 0.00 -4.24", "P 3.68 0.00 2.12", "P 1.22 -3.47 2.12", "P 3.68 0.00 -2.13", "P 1.22 -3.47 -2.13", "P 2.45 3.48 0.00", "P -2.46 -3.47 0.00", "P -1.23 3.48 2.12", "P -1.23 3.48 -2.12", "P -3.69 0.00 2.12", "P -3.69 0.00 -2.12"]}}, "notes_on_the_results": {"doubts": ["So whatever happens over about 5 Å from a core may owe more to the cell than to a lone dislocation."]}, "run_times": ["r²SCAN relaxation of the host alone in the dipole's cell, with a search for lower electronic states, in our DFT code (560 atoms): 52 s on one H200.", "a search of a defect's sites and shapes, with the learned potential PET-MAD, 2 runs (560 to 576 atoms): 111 to 212 s each on 16 vCPUs (AMD EPYC, Intel Xeon).", "r²SCAN relaxation of the defect in the dipole's cell, with a search for lower electronic states, in our DFT code (560 atoms): 1,194 s on 60 vCPUs (AMD EPYC).", "r²SCAN relaxation of the defect in the dipole's cell, with a search for lower electronic states, in our DFT code, 15 runs (560 atoms): 45 to 88 s each on one H100.", "relaxations with a learned potential, and not DFT, 6 runs (560 to 576 atoms): 2 to 7 s each on one shared H100.", "HSE06 single point of the defect in the dipole's cell, with a search for lower electronic states, in our DFT code (560 atoms): 118 s on one H100.", "HSE06 single point of the host alone in the dipole's cell, with a search for lower electronic states, in our DFT code (560 atoms): 99 s on one H200.", "r²SCAN relaxation of carriers that the clean core traps, in the dipole's cell, with a search for lower electronic states, in our DFT code, 2 runs (560 atoms): 76 to 107 s each on one H200.", "dielectric-dependent r²SCAN hybrid single point of the defect in the dipole's cell, with a search for lower electronic states, in our DFT code (560 atoms): 144 s on one H100.", "dielectric-dependent r²SCAN hybrid single point of the host alone in the dipole's cell, with a search for lower electronic states, in our DFT code (560 atoms): 132 s on one H200.", "r²SCAN relaxation of the host alone in the perfect supercell, with a search for lower electronic states, in our DFT code (576 atoms): 46 s on one H100.", "r²SCAN relaxation of the defect in the perfect supercell, with a search for lower electronic states, in our DFT code, 3 runs (576 atoms): 51 to 72 s each on one H100.", "HSE06 single point of the defect in the perfect supercell, with a search for lower electronic states, in our DFT code (576 atoms): 121 s on one H100.", "HSE06 single point of the host alone in the perfect supercell, with a search for lower electronic states, in our DFT code (576 atoms): 111 s on one H200.", "dielectric-dependent r²SCAN hybrid single point of the defect in the perfect supercell, with a search for lower electronic states, in our DFT code (576 atoms): 164 s on one H100.", "dielectric-dependent r²SCAN hybrid single point of the host alone in the perfect supercell, with a search for lower electronic states, in our DFT code (576 atoms): 148 s on one H200."]}